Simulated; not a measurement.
{"formula": "Ta2Ru3Sn2", "space_group": "R3m", "property": "large polarons", "method": {"name": "r²SCAN, by Fröhlich's model and Feynman's solution of it, from the band masses, the Born charges and the vibrations at Γ", "program": "dft", "known_error": "In our tests on six simple semiconductors and halides, the electrons' coupling lay within 20% of the value that follows from measurements in five (listed by Devreese, arXiv:cond-mat/0004497) and was half of it in CuCl (whose measured phonon we took from memory), and holes, edges of d or f bands and compounds of Pb, Bi or Po weren't tested."}, "notes": ["Spin–orbit coupling is left out. Where an edge is made of the levels of Ta or Sn, other than s levels, it can change that carrier's mass severalfold, and the other values change with the mass.", "Masses are in electron masses, at the polar phonons' energy from each band edge, and α is the Fröhlich coupling. The model leaves out short-range forces, which can trap a carrier whatever its α.", "Here k is in the reciprocal vectors of the cell that is given.", "The remaining notes are on the crystal's structure and ground state.", "In an intermetallic compound, boride, carbide or silicide of a transition metal, the gap in r²SCAN can be too wide as well as too narrow."], "caution": "Some of these results are doubtful; see the notes after them.", "structure": {"cell": {"a": 4.431, "c": 21.524}, "sites": [["Ta", "3a", 0, 0, 0], ["Ta", "3a", 0, 0, 0.4939], ["Ru", "3a", 0, 0, 0.1239], ["Ru", "3a", 0, 0, 0.6198], ["Ru", "3a", 0, 0, 0.8724], ["Sn", "3a", 0, 0, 0.254], ["Sn", "3a", 0, 0, 0.743]], "relaxed_in": "r²SCAN", "starting_structure": "a calculated one from the Open Quantum Materials Database"}, "values": {"electron_frohlich_coupling": 0.246, "electron_polaron_binding_meV": 7.6, "electron_polaron_mass_m_e": 0.33, "hole_frohlich_coupling": 0.381, "hole_polaron_binding_meV": 12, "hole_polaron_mass_m_e": 0.77, "mean_longitudinal_polar_phonon_meV": 31}, "ground_state": {"method": "r²SCAN", "program": "dft", "energy_above_hull_meV_per_atom": 0, "magnetic_order": "none"}, "notes_on_the_results": {"notes": ["ε∞ is 24.70 and ε₀ is 49.2, and 1/ε∞ − 1/ε₀, as a mean over directions, is 0.0202. The longitudinal polar modes that screen most lie between 22 and 34 meV.", "Electrons, at the zone-boundary point k = (0, 0.5, 1): the conductivity mass is 0.32, and α uses ⟨√m⟩² = 0.33. Summed over the polar modes, α is 0.25, and with a mean phonon of 31 meV the length √(ħ/2mω) is 19.3 Å. The polaron is bound by 7.6 meV, and its mass is 0.33.", "Holes, at Γ: the conductivity mass is 0.71, and α uses ⟨√m⟩² = 0.80. Summed over the polar modes, α is 0.38, and with a mean phonon of 31 meV the length √(ħ/2mω) is 12.5 Å. The polaron is bound by 11.7 meV, and its mass is 0.77. With the band's anisotropy, the coupling is taken to add to the polaron's mass as α = 0.50 would in a round band. By direction and band, the masses run from about 0.27 to 1.9 or more, so one mass stands for them only roughly.", "With so narrow a calculated gap, ε∞ and a light band's mass can be far off, and the polarons' values with them."]}, "run_times": {"this_property": ["r²SCAN DFPT Γ-point phonons, permittivity and Born charges with their ground state (7 atoms, 196 k-points, further k-points of its own for the field's response): 32 s on 16 vCPUs (AMD EPYC).", "r²SCAN single point with band energies, 2 runs (7 atoms, 196 k-points): 14 s (bands at 56 k-points) and 19 s (bands at 98 k-points) on 4 vCPUs (AMD EPYC).", "Together these used 11 vCPU-minutes."]}}